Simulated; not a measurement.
{"formula": "C15H14N2O", "space_group": "P-1", "property": "band gap under pressure", "method": {"name": "r²SCAN+rVV10, from cells of slightly less and more volume with the shape and atoms relaxed, at 0 K", "program": "dft", "known_error": "In our tests of r²SCAN on nine mostly stiff crystals without moments, the gap's dE/d ln V was on average 1.0 eV from the measured one and its dE/dP 7 meV per GPa, though a soft crystal's error per GPa can be many times that."}, "notes": ["Its molecules, chains or layers are only weakly bound to one another, so the modulus, and any slope per GPa, is rough.", "The remaining notes are on the crystal's structure and ground state.", "In a crystal of molecules, the gap in r²SCAN+rVV10 was typically 35 to 45% narrower than by G₀W₀ in our tests."], "values": {"gap_slope_with_pressure_meV_per_GPa": -119, "gap_slope_with_log_volume_eV": 1.53, "least_direct_gap_slope_with_log_volume_eV": 1.53, "hydrostatic_bulk_modulus_GPa": 12.8}, "structure": {"cell": {"a": 6.233, "b": 8.533, "c": 11.063, "alpha": 87.14, "beta": 76.85, "gamma": 83}, "sites": [["C", "2i", 0.0228, 0.4398, 0.2162], ["C", "2i", 0.0216, 0.6439, 0.6521], ["C", "2i", 0.0362, 0.2442, 0.0507], ["C", "2i", 0.0522, 0.8171, 0.652], ["C", "2i", 0.0946, 0.1398, 0.6449], ["C", "2i", 0.1148, 0.911, 0.3345], ["C", "2i", 0.1347, 0.0715, 0.331], ["C", "2i", 0.1468, 0.3384, 0.1099], ["C", "2i", 0.1525, 0.1503, 0.9525], ["C", "2i", 0.2608, 0.8693, 0.6331], ["C", "2i", 0.2818, 0.0301, 0.6294], ["C", "2i", 0.3359, 0.4804, 0.6758], ["C", "2i", 0.3762, 0.3363, 0.0702], ["C", "2i", 0.3811, 0.1485, 0.9135], ["C", "2i", 0.4927, 0.2417, 0.9723], ["H", "2i", 0.0652, 0.0793, 0.9055], ["H", "2i", 0.1172, 0.5388, 0.222], ["H", "2i", 0.1165, 0.3688, 0.3911], ["H", "2i", 0.1115, 0.265, 0.6383], ["H", "2i", 0.1416, 0.755, 0.9173], ["H", "2i", 0.2603, 0.8246, 0.3238], ["H", "2i", 0.2312, 0.4242, 0.8598], ["H", "2i", 0.2973, 0.112, 0.3168], ["H", "2i", 0.3074, 0.5721, 0.503], ["H", "2i", 0.3296, 0.758, 0.06], ["H", "2i", 0.4084, 0.7843, 0.6173], ["H", "2i", 0.4447, 0.0704, 0.6116], ["H", "2i", 0.463, 0.4101, 0.1157], ["H", "2i", 0.4716, 0.0754, 0.8372], ["O", "2i", 0.4734, 0.5884, 0.347], ["N", "2i", 0.2035, 0.503, 0.7921], ["N", "2i", 0.2213, 0.5464, 0.5912]], "relaxed_in": "r²SCAN+rVV10", "starting_structure": "a measured one from the Crystallography Open Database"}, "ground_state": {"method": "r²SCAN+rVV10", "program": "dft", "energy_above_hull_meV_per_atom": 150, "band_gap_eV": 4.08, "magnetic_order": "none"}, "notes_on_the_results": {"notes": ["With 2% less and more volume (steps of 0.02 in ln V), and the shape and atoms relaxed, the pressure changes by +0.28 and −0.23 GPa, which is a bulk modulus of 12.8 GPa. Each 1% of volume changes a by 0.39%, b by 0.23% and c by 0.46%, and the angles too.", "The r²SCAN+rVV10 gap changes by −30 meV when squeezed and by +31 meV when stretched, so dE/d ln V is 1.53 eV and dE/dP is −119.4 meV per GPa.", "The gap stays direct, so the least direct gap has nearly the same slope."]}, "run_times": {"this_property": ["r²SCAN+rVV10 relaxation in a fixed cell, 11 runs (64 atoms, 72 k-points): from 29 s (1 step) to 3.2 min (9 steps) on 16 vCPUs, summing to 18 min.", "r²SCAN+rVV10 single point with band energies, 3 runs (64 atoms): from 27 s (24 k-points, bands at 56 k-points) to 36 s (18 k-points, bands at 42 k-points) on 16 vCPUs (Intel Xeon), summing to 93 s.", "Together these used 5.1 vCPU-hours."]}}